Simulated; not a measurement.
{"formula": "Pd9AgSb2", "space_group": "P4/mmm", "property": "Mössbauer parameters", "of": {"nucleus": "121Sb"}, "method": {"name": "r²SCAN", "program": "dft", "known_error": "In our tests its isomer shifts missed 16 measured ones by 0.5 mm/s on average, and its quadrupole couplings missed 83 measured ones of various elements, three of them Sb's, by 10% in the median."}, "notes": ["The parameters are for atoms at rest. Velocities are for the γ ray of 37.13 keV. The coupling is eQVzz, for the ground level's tabulated quadrupole moment Q of −543 mb (Stone, IAEA, INDC(NDS)-0833, 2021).", "The isomer shift is against InSb, from the density at the nucleus by a straight line that is fitted to the measured shifts of 16 sites. In our tests that line put InSb itself at +0.47 mm/s, and not at zero. How well it ranks similar crystals hasn't been tested.", "Spin–orbit coupling is left out, which can move the gradients at and beside Sb. In our tests it moved some heavy elements' by next to nothing, and Bi's in Bi₂Se₃ by over half."], "structure": {"cell": {"a": 4.007, "c": 11.938}, "sites": [["Pd", "1a", 0, 0, 0], ["Pd", "2e", 0, 0.5, 0.5], ["Pd", "2g", 0, 0, 0.3367], ["Pd", "4i", 0, 0.5, 0.1668], ["Ag", "1c", 0.5, 0.5, 0], ["Sb", "2h", 0.5, 0.5, 0.3235]], "relaxed_in": "r²SCAN", "starting_structure": "a calculated one from the Alexandria database"}, "values": {"sites": {"Sb": {"isomer_shift_mm_per_s": 0.56, "quadrupole_coupling_mm_per_s": 1.1, "Vzz_1e21_V_per_m2": -2.5, "asymmetry": 0, "Vzz_axis": "along c"}}}, "ground_state": {"method": "r²SCAN", "program": "dft", "energy_above_hull_meV_per_atom": 27, "magnetic_order": "none"}, "notes_on_the_results": {"notes": ["By Löwdin's projections, Sb's valence shell holds 1.62 s and 3.07 p electrons, of which the p orbital along the axis of Vzz holds 1.04 electrons, and the two across it 1.02 each on average. These counts move charge from anions to cations, so they compare only between sites with like neighbours, and to about 0.03 electron. In our tests an imbalance of under 0.2 electron followed the gradient poorly. In a few test crystals an s electron was worth about −19 mm/s of shift, and a p electron +1."]}, "run_times": {"this_property": ["r²SCAN single point with electric field gradients (12 atoms, 968 k-points): 19 s on 16 vCPUs (AMD EPYC).", "r²SCAN single point with electric field gradients (12 atoms, 432 k-points): 19 s on 4 vCPUs (AMD EPYC).", "r²SCAN single point (12 atoms, 432 k-points): 28 s on 4 vCPUs (AMD EPYC).", "Together these used 8.2 vCPU-minutes."]}}